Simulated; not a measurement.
{"formula": "ScAlCO", "space_group": "P6_3mc", "property": "point defect", "of": {"defect": "Al on Sc's site"}, "method": {"name": "DD-RSH-CAM supercell at one k-point, with the atoms held where r²SCAN left them after a search in PBEsol, and corrected for its size", "program": "VASP 6.6.1, with our DFT code for the band gap and the permittivities, and pydefect 0.10.1 for the correction"}, "notes": ["Charges from +2 to −2 were calculated, in a supercell of 72 atoms whose images lie 9.7 Å apart. There, at one mean-value k-point, away from Γ, VASP relaxed 15 defect structures with PBEsol, and then, with r²SCAN, the best at each charge that the defect held. A relaxation stops, often at its first step in the second functional, once it is predicted to gain under 4 meV more in the first or 8 meV in the second, and that gain is counted. One that runs out of steps may have up to 50 meV left. The size correction (after Kumagai and Oba) uses a static permittivity of 13 to 22 by axis.", "An electron that might trap itself beside it wasn't sought. Only the nearest neighbours are listed, so longer bonds may be left out.", "In our tests on nine oxides of Zn, Cd or main-group metals, DD-RSH-CAM's gap was always wider than the measured one, by 0.7 eV on average. So this gap may be too wide, and levels may lie nearer one edge or both than is given.", "The remaining notes are on the crystal's structure and ground state.", "The gap in r²SCAN is typically 20 to 30% too narrow, by our tests."], "values": {"host_band_gap_eV": 2.49, "stable_charges": [0], "transition_levels": []}, "structure": {"cell": {"a": 3.245, "c": 10.177}, "sites": [["Sc", "2b", "1/3", "2/3", 0], ["Al", "2a", 0, 0, 0.2167], ["C", "2b", "1/3", "2/3", 0.6381], ["O", "2a", 0, 0, 0.3932]], "relaxed_in": "r²SCAN", "starting_structure": "a calculated one from the Materials Project"}, "ground_state": {"method": "r²SCAN", "program": "our DFT code", "energy_above_hull_meV_per_atom": 0, "magnetic_order": "none"}, "notes_on_the_results": {"notes": ["VASP then ran DD-RSH-CAM on one of the defect's structures and on the perfect cell, with the atoms held. Those are the states that were stable in r²SCAN or might become so, and the hybrid hasn't tested any other charge. The valence-band top is the perfect cell's highest level, moved by r²SCAN's step from its k-point to the true top, and the gap of 2.5 eV is DD-RSH-CAM's by our DFT code. DD-RSH-CAM's share of exact exchange falls from 100% at short range to 14% at long range, which is the inverse of the crystal's electronic permittivity, and is half way between at 0.3 Å.", "The defect is neutral at every Fermi level, with no level found in the gap. No positive state was found to be stable in the gap. No negative state was found to be stable in the gap.", "Counting from the valence-band top, the study from r²SCAN's energies, in HSE06's gap of 2.2 eV, has no level in the gap.", "At a charge of 0, it has 3 O at 1.99 Å and 3 C at 2.32 Å, where Sc had 3 O at 2.17 Å and 3 C at 2.34 Å."], "on_the_method": {"known_error": "This sort of defect wasn't checked systematically, but donors' levels deeper than 0.1 eV were 0.4 eV from measured ones on average, and anion vacancies' 0.2 eV."}}, "run_times": {"this_property": ["Our DFT code, r²SCAN DFPT permittivity and Born charges with their ground state (8 atoms, 243 k-points, 576-point k-mesh for the density and further k-points of its own for the field's response): 20 s on 4 vCPUs (AMD EPYC 9R45).", "Our DFT code, RPA@r²SCAN dielectric matrix at one q-point with its ground state (8 atoms, 9 k-points, 833 empty bands, 150 eV screening cutoff): 13 s on 4 vCPUs (AMD EPYC).", "Our DFT code, DD-RSH-CAM single point (8 atoms, 147 k-points): 19 s on 16 vCPUs (AMD EPYC).", "Our DFT code, DD-RSH-CAM's screened stand-in single point with band energies (8 atoms, 147 k-points, bands at 2 k-points): 32 s on 16 vCPUs (AMD EPYC).", "Our DFT code, r²SCAN single point (8 atoms, 147 k-points): 4 s on 4 vCPUs (Intel Xeon 6975P-C).", "Our DFT code, HSE06 single point with band energies (8 atoms, 147 k-points, bands at 2 k-points): 23 s on 16 vCPUs (AMD EPYC).", "Our DFT code, r²SCAN single point with band energies (8 atoms, 243 k-points, bands at 4 k-points): 5 s on 4 vCPUs (AMD EPYC).", "Our DFT code, r²SCAN DFPT Γ-point phonons, permittivity and Born charges with their ground state (8 atoms, 243 k-points, 576-point k-mesh for the density and further k-points of its own for the field's response): 21 s on 16 vCPUs (AMD EPYC).", "pydefect, finite-size charge corrections, 13 runs: 2 to 4 s each on 4 vCPUs (AMD EPYC), summing to 38 s.", "Its runs, timed or not, include those on the perfect crystal, and the semilocal search for the defect's structures."]}}